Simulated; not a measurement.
{"material": "amorphous La₅₉Hf₂₉Al₁₂ oxide", "family": "amorphous high-κ oxides", "design": {"base": "La", "second": "Hf", "second_percent": 29, "third": "Al", "third_percent": 12, "fourth": null, "fourth_percent": 0, "nitrogen": 0}, "nominal_atomic_percent": {"Al": 4.54, "Hf": 10.96, "La": 22.31, "O": 62.19}, "method": "One cell of this glass, which learned potentials quenched from the melt and DFT then relaxed. One cell's values scatter about the glass's. Springs kept the hot anions from pairing. So fast a quench leaves more disorder than a real glass has, and the composition may really crystallise or unmix. VASP then calculated the cells in r²SCAN+rVV10 at one k-point, without spin. A cell counts as relaxed if no force is over 0.15 eV/Å. A learned potential proposes how the ions follow a strain or a field, and directions in which it slides are pinned. That can leave one cell's modulus a fifth too high. The moduli are Voigt's averages, an upper bound. Neighbours are counted within 1.32 times the cation's usual distance to its three nearest anions, and their means are over the cations. The mean bond length averages each kind of bond's median. The formation energy is from the elements' crystals and molecules, whose runs had their own cutoff and k-meshes, with no correction. The electrons' responses are plain r²SCAN's. The spectrum is of independent electrons on a finer mesh, with the empty bands raised by HSE06's shift. Tauc's line is fitted where α is 30,000 to 200,000 per cm, and no gap is given where it ends well below the cells' lowest transitions. The index is at 633 nm, from ε∞ in a finite field, with that spectrum's dispersion.", "check_against_measurements": {"summary": "Against measurements on dense films and bulk glasses of oxides and oxynitrides, this method's mean error, and its root-mean-square error in a change, were: density 1% low and 5% (45 cases); Young's modulus 18% low and 21% (29 cases); index 1% high and 3% (34 cases); dielectric constant κ 3% low and 37% (76 cases); Tauc gap 13% low and 23% (31 cases, and 1 with no value). Over amorphous materials of all sorts, they were 1% high and 2% for 50 bond lengths, and 1% high and 13% for 53 coordination numbers. No formation energy or thermal conductivity was compared.", "properties": {"density": {"bar": "met", "least_change_taken_as_resolved": "12%"}, "Young's modulus": {"bar": "missed, with an error in a change of 21% (23% among films), against a bar of 11% and 64% for predicting no change", "least_change_taken_as_resolved": "26%"}, "refractive index": {"bar": "missed, with an error in a change of 4.1% among films, against a bar of 3.5% and 19% for predicting no change", "least_change_taken_as_resolved": "7%"}, "dielectric constant κ": {"bar": "missed, with an error in a change of 37% (45% among films), against a bar of 15% and 90% for predicting no change", "least_change_taken_as_resolved": "57%"}, "Tauc gap": {"bar": "missed, with an error in a change of 23%, against a bar of 9% and 39% for predicting no change", "least_change_taken_as_resolved": "26%"}, "mean bond length": {"bar": "missed, with an error in a change of 2.7% among films, against a bar of 2% and 22% for predicting no change", "least_change_taken_as_resolved": "4%"}, "mean coordination number": {"bar": "missed, with an error in a change of 13% (15% among films), against a bar of 10% and 69% for predicting no change", "least_change_taken_as_resolved": "17%"}}}, "known_limit": "In the comparison with measurements, five of nine films with much La or Zr had a calculated κ of 1.6 to 1.8 times the measured one, though two of LaLuO₃ had a third too little. So a rise in κ that comes from adding either may not be real.", "atoms_in_the_cell": {"Al": 4, "Hf": 11, "La": 22, "O": 61}, "density_g_per_cm3": 6.518, "youngs_modulus_gpa": 91.832, "mean_coordination": 6.081, "mean_bond_length_angstrom": 2.306, "formation_energy_ev_per_atom": -3.677, "bulk_modulus_gpa": 81.392, "shear_modulus_gpa": 34.998, "failures": [], "structure_from_the_learned_potential": {"cubic_cell_side_angstrom": 11.569, "positions_angstrom": {"Al": [[4.547, 10.275, 5.512], [6.736, 11.374, 6.736], [6.969, 9.025, 10.21], [1.505, 11.446, 11.222]], "Hf": [[5.881, 4.427, 7.526], [8.621, 6.48, 3.205], [9.324, 7.362, 0.208], [6.3, 11.511, 3.421], [4.264, 3.724, 9.925], [9.836, 0.178, 5.772], [3.239, 9.1, 10.785], [8.586, 2.222, 7.997], [1.161, 8.274, 1.232], [10.47, 5.066, 9.184], [11.183, 8.287, 4.043]], "La": [[7.134, 0.891, 0.211], [3.69, 1.967, 5.843], [1.242, 0.252, 3.557], [7.851, 4.248, 11.212], [2.98, 7.87, 4.052], [0.774, 1.938, 8.126], [8.862, 2.655, 3.48], [9.717, 11.008, 9.745], [9.464, 10.551, 2.336], [2.249, 5.274, 7.329], [10.975, 2.085, 0.643], [9.572, 4.77, 5.979], [1.661, 10.105, 6.893], [9.042, 8.38, 7.018], [3.48, 2.27, 1.41], [1.34, 4.301, 3.789], [4.676, 0.482, 9.014], [0.294, 8.122, 9.52], [5.044, 7.894, 7.906], [1.508, 5.059, 11.358], [5.55, 5.554, 4.381], [5.667, 8.43, 1.779]], "O": [[7.892, 4.831, 4.146], [5.631, 1.399, 2.306], [9.511, 0.138, 0.378], [5.156, 8.832, 10.387], [8.206, 0.302, 3.955], [1.709, 3.329, 6.332], [5.27, 3.702, 5.733], [10.926, 9.522, 7.892], [10.921, 3.991, 10.842], [1.589, 0.754, 1.165], [6.112, 6.234, 6.576], [0.988, 8.321, 5.426], [0.424, 9.645, 2.616], [1.249, 3.585, 1.57], [9.789, 7.002, 4.836], [4.949, 1.981, 10.844], [10.079, 6.389, 7.637], [8.275, 10.608, 6.536], [5.681, 0.329, 5.367], [10.037, 0.764, 7.807], [2.265, 7.358, 11.178], [0.279, 0.335, 5.831], [2.698, 0.604, 7.743], [5.163, 9.83, 3.847], [0.327, 0.746, 10.243], [4.483, 6.746, 2.743], [7.25, 10.764, 10.208], [5.385, 10.332, 7.226], [2.256, 3.599, 9.409], [10.18, 9.915, 4.695], [9.121, 2.096, 5.808], [8.551, 5.761, 1.351], [7.009, 7.436, 3.47], [8.515, 2.192, 9.982], [8.485, 2.629, 1.219], [0.712, 5.85, 9.116], [11.375, 7.096, 0.2], [3.169, 11.155, 10.682], [9.06, 5.994, 10.269], [6.915, 1.116, 7.843], [7.056, 10.558, 1.814], [3.118, 8.992, 1.377], [10.696, 1.07, 2.96], [7.264, 8.376, 8.595], [2.607, 8.851, 8.847], [0.981, 7.032, 2.875], [9.759, 8.821, 10.437], [3.817, 8.702, 6.056], [7.42, 8.139, 0.108], [6.163, 4.419, 9.669], [10.67, 4.146, 4.025], [3.008, 11.112, 5.132], [10.434, 3.518, 7.944], [2.674, 2.252, 3.678], [4.615, 2.74, 8.106], [7.844, 4.031, 7.475], [3.705, 4.247, 0.211], [4.209, 5.488, 8.412], [1.008, 9.737, 11.259], [9.71, 8.052, 2.253], [2.925, 5.756, 5.058]]}}, "structure_relaxed_by_dft": {"cubic_cell_side_angstrom": 11.585, "positions_angstrom": {"Al": [[4.574, 10.262, 5.498], [6.753, 11.38, 6.737], [6.964, 9.079, 10.227], [1.502, 11.457, 11.218]], "Hf": [[5.888, 4.427, 7.574], [8.624, 6.526, 3.19], [9.311, 7.389, 0.165], [6.287, 11.529, 3.406], [4.284, 3.701, 9.972], [9.863, 0.178, 5.787], [3.233, 9.118, 10.795], [8.605, 2.219, 7.989], [1.145, 8.317, 1.21], [10.517, 5.054, 9.197], [11.175, 8.332, 4.016]], "La": [[7.143, 0.91, 0.21], [3.715, 1.925, 5.845], [1.205, 0.207, 3.584], [7.925, 4.241, 11.208], [2.963, 7.854, 4.058], [0.762, 1.899, 8.096], [8.892, 2.664, 3.504], [9.747, 11.039, 9.771], [9.441, 10.581, 2.344], [2.287, 5.196, 7.369], [10.998, 2.076, 0.637], [9.554, 4.831, 6.005], [1.693, 10.123, 6.902], [9.068, 8.406, 7.15], [3.459, 2.21, 1.395], [1.352, 4.22, 3.838], [4.694, 0.462, 9.031], [0.315, 8.112, 9.509], [5.024, 7.9, 7.942], [1.528, 5.065, 11.395], [5.585, 5.604, 4.439], [5.666, 8.433, 1.776]], "O": [[7.91, 4.864, 4.146], [5.603, 1.4, 2.295], [9.544, 0.127, 0.381], [5.158, 8.883, 10.42], [8.184, 0.326, 3.946], [1.74, 3.275, 6.335], [5.232, 3.739, 5.776], [10.998, 9.575, 7.894], [10.92, 4.0, 10.872], [1.565, 0.725, 1.16], [6.135, 6.24, 6.637], [0.994, 8.468, 5.356], [0.359, 9.696, 2.545], [1.239, 3.566, 1.584], [9.779, 7.063, 4.843], [4.965, 1.949, 10.876], [10.176, 6.424, 7.668], [8.295, 10.613, 6.539], [5.695, 0.307, 5.368], [10.05, 0.752, 7.819], [2.254, 7.369, 11.195], [0.295, 0.369, 5.871], [2.718, 0.596, 7.758], [5.178, 9.831, 3.83], [0.335, 0.75, 10.236], [4.492, 6.722, 2.765], [7.244, 10.817, 10.201], [5.392, 10.339, 7.223], [2.276, 3.572, 9.458], [10.223, 10.005, 4.651], [9.111, 2.088, 5.833], [8.533, 5.803, 1.323], [7.005, 7.469, 3.464], [8.567, 2.168, 9.983], [8.507, 2.625, 1.239], [0.745, 5.829, 9.152], [11.366, 7.163, 0.173], [3.169, 11.175, 10.699], [9.09, 6.0, 10.259], [6.934, 1.122, 7.828], [7.038, 10.589, 1.794], [3.118, 9.009, 1.367], [10.704, 1.104, 2.996], [7.234, 8.402, 8.619], [2.632, 8.844, 8.851], [0.949, 7.106, 2.863], [9.71, 8.795, 10.313], [3.857, 8.684, 6.052], [7.433, 8.204, 0.107], [6.184, 4.396, 9.726], [10.705, 4.15, 4.128], [3.026, 11.091, 5.121], [10.464, 3.528, 7.934], [2.679, 2.189, 3.68], [4.633, 2.726, 8.144], [7.859, 4.044, 7.529], [3.715, 4.226, 0.241], [4.238, 5.479, 8.478], [1.009, 9.754, 11.231], [9.7, 8.086, 2.233], [2.858, 5.757, 5.089]]}}, "run_times": ["melt and quench on the learned potential PET-MAD-S 1.6, 6 runs (98 to 103 atoms): 5,040 to 12,288 s each on 4 vCPUs (Intel Xeon).", "r²SCAN+rVV10 relaxation in VASP, 6 runs (98 to 103 atoms): 616 to 4,228 s each on 16 vCPUs (AMD EPYC, Intel Xeon).", "r²SCAN response to a field in VASP, 4 runs (98 to 103 atoms): 1,435 to 3,027 s each on 16 vCPUs (AMD EPYC, Intel Xeon).", "r²SCAN+rVV10 force constants in VASP, 4 runs (98 to 103 atoms): 805 to 1,762 s each on 16 vCPUs (AMD EPYC).", "r²SCAN+rVV10 elastic constants in VASP, 6 runs (98 to 103 atoms): 1,482 to 2,753 s each on 16 vCPUs (AMD EPYC, Intel Xeon).", "HSE06 levels in VASP, 4 runs (98 to 103 atoms): 347 to 615 s each on 16 vCPUs (AMD EPYC, Intel Xeon).", "r²SCAN optical spectrum in VASP, 4 runs (98 to 103 atoms): 705 to 1,487 s each on 16 vCPUs (AMD EPYC, Intel Xeon)."]}